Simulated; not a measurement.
{"step": "CH2OH* → CHOH* + H*", "face": "Rh(111)", "about": "Part of a network of reactions for the thermal atomic layer deposition of Rh on itself. The slab was cut from the crystal at rev-vdW-DF2's lattice (a = 3.811 Å), and is 6.6 Å thick, with its lowest 50% of atoms held. In rev-vdW-DF2's tests of this slab with Cl, CO and an adatom, a finer k-mesh than the energies' moved an energy of adsorption by up to 0.01 eV (0.6%), a wider cell (where the site was the same) by 0.04 eV (2.1%), and more held layers by 0.06 eV (3.0%), where the percentages are of those energies' mean size. The clean slab has no moment in rev-vdW-DF2, but r²SCAN+rVV10 has a magnetic state that is 3 meV an atom lower, which isn't used.", "method": "Plane-wave PAW DFT in our DFT code. rev-vdW-DF2 made the structures and vibrations, from starts that learned potentials proposed, and r²SCAN+rVV10, optB88-vdW and RPBE are single points on those structures. optB88-vdW is close kin to rev-vdW-DF2, so their agreement shows little, and RPBE has no dispersion, so it binds large fragments too weakly. A star marks what is adsorbed. Each fragment is alone in its cell on a clean face, where a film that grows is crowded and rough. Energies are electronic, with no zero-point energy unless they say so. The slab is Rh64, with its lowest 32 atoms held, in a cell of 1.01 nm² by 22.5 Å, with a dipole correction. Its k-mesh is 2×2 shifted for structures and 3×3 shifted for energies, which are extrapolated from a Gaussian smearing of 0.2 eV. Each energy had a search for lower electronic states. rev-vdW-DF2's also tested for a magnet, and the other methods have spin only where it found one. Wavenumbers are with the slab held still, so by the reduced mass the stretch of a bond to one of its atoms is too low, by up to about half where that atom is much the lighter. Reactants and products are each at their lowest found, and apart, from runs that aren't among those timed here. Atoms count as bonded within 1.22 times the sum of their covalent radii plus 0.1 Å, and hollows of different stacking aren't told apart.", "search": "The learned potential PET-MAD began 18 scans and 40 guesses with the bonds half made, and refined the lowest, which it also tried at 24 other places. Another learned potential climbed from 32 copies of the lowest tops. DFT tried 3 of the lowest paths, and a lower one may exist. Moves between sites and conformers are taken to be faster than the step. One calculator jumped between all these structures, which is the likely cause of any warning on its trajectory's energy.", "known_errors": ["Against 15 barriers of small molecules on Ru, Rh, Ir and NiAl, derived from measurements (three are those of functionals that match molecular beams, one of them RPBE), the mean absolute error was 0.41 eV (46% of the mean size) in rev-vdW-DF2, 0.50 (55%) in r²SCAN+rVV10, 0.35 (39%) in optB88-vdW and 0.16 (18%) in RPBE. On average rev-vdW-DF2 put the 7 from the gas 0.56 eV (77%) too low, the 5 splittings on the surface 0.29 eV (31%) too low and the 3 recombinations 0.28 eV (22%) too high. In rev-vdW-DF2, 29 differences between them of over 0.2 eV (0.87 on average) were 58% off, and 86% had the right sign. So rev-vdW-DF2 missed our pass mark (0.2 eV and 25%, with differences under 50% off and 85% right in sign). RPBE met it. Trends between faces are barely tested. No measured case had a halogen, a precursor or a large ligand, or was on Mo or a silicide.", "A random 162 steps were searched again on PET-MAD alone, about three times as hard and from another seed. In rev-vdW-DF2 its top was over 0.1 eV lower (about 14% of a typical barrier) in 24, and that much higher in 11. Only 10 of the lower ones were converged saddles that lead to the products, and those were at most 0.5 eV lower.", "As a test of the program alone, VASP made r²SCAN+rVV10 single points on the same structures for 1099 steps of smaller fragments without spin. Its barriers differed from our DFT code's by a mean 0.004 eV (0.6% of their mean size), and by at most 0.03."], "outcome": "The top is a saddle that was converged on DFT's forces, with a negative curvature along its mode. DFT relaxations from its two sides gave the structures before and after it. Those could stop at 0.05 eV/Å, so either may be a shelf and no true minimum.", "top_above_the_reactants_eV": {"rev-vdW-DF2": 0.37, "r²SCAN+rVV10": 0.31, "optB88-vdW": 0.48, "RPBE": 0.48, "range": "0.17 eV, 41% of their mean size (0.17 eV without RPBE)"}, "reaction_energy_eV": {"rev-vdW-DF2": -0.22, "r²SCAN+rVV10": -0.23, "optB88-vdW": -0.12, "RPBE": -0.21, "range": "0.11 eV, 56% of their mean size (0.11 eV without RPBE)", "signs": "agree"}, "rates": {"about": "By transition-state theory, at kT/h over the highest in free energy of the top and the two sides, with no tunnelling, diffusion or count of equivalent paths. Where two fragments meet, a constant is per site, and is to be multiplied by both coverages. The adsorbate's atoms vibrate harmonically on a rigid slab, with imaginary modes and those under 50 cm⁻¹ raised to that, which understates the entropy of what is loosely bound.", "°C": [200, 300, 400], "forward": {"rev-vdW-DF2_zero_point_change_to_the_top_eV": -0.15, "rev-vdW-DF2_prefactor_over_the_top_at_300_°C_per_s": "3.4e+12", "log10_rate_constant_per_s": {"rev-vdW-DF2": [10.1, 10.6, 10.9], "r²SCAN+rVV10": [10.7, 11.1, 11.4], "optB88-vdW": [9.0, 9.6, 10.1], "RPBE": [8.9, 9.6, 10.1], "range": [1.8, 1.5, 1.3], "range_without_RPBE": [1.7, 1.5, 1.3]}}, "backward": {"rev-vdW-DF2_zero_point_change_to_the_top_eV": 0.02, "rev-vdW-DF2_prefactor_over_the_top_at_300_°C_per_s": "2.9e+12", "log10_rate_constant_per_s": {"rev-vdW-DF2": [6.0, 7.1, 7.9], "r²SCAN+rVV10": [6.4, 7.5, 8.2], "optB88-vdW": [5.8, 7.0, 7.8], "RPBE": [4.8, 6.2, 7.2], "range": [1.6, 1.3, 1.0], "range_without_RPBE": [0.6, 0.5, 0.4]}}}, "in_rev-vdW-DF2": {"apart": {"CH2OH*": "C to 1 Rh; O to 1 Rh", "CHOH*": "C to 2 Rh", "H*": "H to 3 Rh"}, "along_the_path": {"before": {"eV_against_the_top_on_the_structures_mesh": -0.36, "parting_C1–H3_Å": 1.1, "bonded": "C to 1 Rh; O to 1 Rh"}, "top": {"eV_against_the_top_on_the_structures_mesh": 0.0, "parting_C1–H3_Å": 1.53, "bonded": "C to 2 Rh; H to 1 Rh; O to 1 Rh"}, "after": {"eV_against_the_top_on_the_structures_mesh": -0.62, "parting_C1–H3_Å": 2.85, "bonded": "C to 2 Rh; H to 3 Rh; O to 1 Rh"}}, "at_the_top": {"bonds_to_the_slab_Å": {"C1–Rh(s)": [2.05, 2.07], "H3–Rh(s)": [1.62], "O4–Rh(s)": [2.27]}, "own_bonds_Å": {"C1–H2": 1.1, "C1–O4": 1.45, "O4–H5": 0.98}, "bader_charge_e": -0.14, "bader_charges_e": {"C1": 0.2, "H2": 0.07, "H3": 0.02, "O4": -1.0, "H5": 0.57}, "work_function_eV": {"clean": 5.43, "with_it": 4.84}, "d_band_centre_of_the_bonded_atoms_when_clean_eV": -1.77, "largest_move_of_a_slab_atom_Å": 0.15, "wavenumbers_cm-1": "771i 163 181 294 356 505 539 563 830 941 1115 1233 1901 2945 3524", "structure_Å": "C1 0.00 0.00 1.67; H2 0.48 -0.55 2.50; H3 1.01 1.15 1.76; O4 -1.17 0.70 2.16; H5 -1.79 0.03 2.53; Rh(s) -0.41 -1.25 0.10; Rh(s) 0.93 1.05 0.15; Rh(s) -1.84 1.09 0.03"}}, "run_times": ["a search for a fragment's poses with the learned potential PET-MAD (69 atoms): 173 s on 16 vCPUs (AMD EPYC).", "a search for a step's saddles with the learned potential PET-MAD (69 atoms): 361 s on 16 vCPUs (AMD EPYC).", "rev-vdW-DF2 search for a saddle and its ends in our DFT code, with the learned potential PET-MAD choosing the steps, 2 runs (69 atoms): 330 to 626 s each on 16 vCPUs (AMD EPYC).", "rev-vdW-DF2 relaxation of a slab in our DFT code (64 atoms): 27 s on 16 vCPUs (AMD EPYC).", "rev-vdW-DF2 single point on a slab in our DFT code, with a search for lower electronic states, 3 runs (64 to 69 atoms): 21 to 254 s each on 16 vCPUs (AMD EPYC).", "r²SCAN+rVV10 single point on a slab in our DFT code, with a search for lower electronic states, 2 runs (64 to 69 atoms): 103 to 112 s each on 16 vCPUs (AMD EPYC).", "optB88-vdW single point on a slab in our DFT code, with a search for lower electronic states, 2 runs (64 to 69 atoms): 43 to 44 s each on 16 vCPUs (AMD EPYC).", "RPBE single point on a slab in our DFT code, with a search for lower electronic states, 2 runs (64 to 69 atoms): 26 to 31 s each on 16 vCPUs (AMD EPYC).", "searches for saddles and their ends with a learned potential, and not DFT (69 atoms): 18 s on one shared H100.", "rev-vdW-DF2 force constants of an adsorbate by finite differences in our DFT code (69 atoms): 303 s on 16 vCPUs (AMD EPYC)."]}